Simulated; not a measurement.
{"formula": "Sc2SiO5", "space_group": "I4_1/amd", "property": "electronic permittivity and Born charges", "method": {"name": "HSE06 perturbation theory, with the ions held, on the structure from r²SCAN", "program": "dft", "known_error": "In our tests of HSE06 on 19 crystals without moments, the electronic permittivity was typically 2% from the measured one, and at worst 35% too low."}, "notes": ["The indices and the reflectance, at normal incidence, hold well below the gap and above the vibrations, and the polarisability is by Clausius and Mossotti's relation. A single permittivity is a mean over directions, and the single index and the reflectance follow from the mean electronic permittivity. The principal indices are listed lowest first, and the birefringence is their spread.", "Tensors have x along a and y in the plane of a and b, and a Born tensor is that of the atom at its site's listed position, with a row for each direction of the field. An element's sites are numbered in the structure's order.", "The structure's stability wasn't tested in HSE06.", "The remaining notes are on the crystal's structure and ground state.", "The gap in r²SCAN is typically 20 to 30% too narrow, by our tests."], "structure": {"origin_choice": 2, "cell": {"a": 5.586, "c": 12.716}, "sites": [["Sc", "8c", 0, 0, 0], ["Si", "4b", 0, 0.25, 0.375], ["O", "4a", 0, 0.75, 0.125], ["O", "16h", 0, 0.0025, 0.3062]], "relaxed_in": "r²SCAN", "starting_structure": "a calculated one from the Alexandria database"}, "values": {"electronic_permittivity": 3.26, "refractive_index": 1.8, "principal_refractive_indices": [1.766, 1.824, 1.824], "birefringence": 0.058, "reflectance_below_the_gap": 0.082, "electronic_polarisability_Å3_per_formula_unit": 10.2, "electronic_permittivity_tensor": [[3.33, 0, 0], [0, 3.33, 0], [0, 0, 3.12]], "born_charges_e": [{"site": "Sc", "mean": 3.77, "tensor": [[3.35, 0, 0], [0, 4.42, -0.23], [0, -0.3, 3.55]]}, {"site": "Si", "mean": 3.71, "tensor": [[3.89, 0, 0], [0, 3.89, 0], [0, 0, 3.36]]}, {"site": "O1", "mean": -2.52, "tensor": [[-2.03, 0, 0], [0, -2.03, 0], [0, 0, -3.5]]}, {"site": "O2", "mean": -2.18, "tensor": [[-2.09, 0, 0], [0, -2.73, -0.91], [0, -0.93, -1.74]]}]}, "measured": ["Measured on Sc2SiO5 (monoclinic C2/c): refractive index 1.86 (single crystal, greatest principal value).", "Measured on Sc2SiO5 (monoclinic C2/c): refractive index 1.84 (single crystal, middle principal value)."], "ground_state": {"method": "r²SCAN", "program": "dft", "energy_above_hull_meV_per_atom": 65, "magnetic_order": "none"}, "notes_on_the_results": {"notes": ["The remaining notes are on the crystal's structure and ground state.", "Another structure of this formula, one from the Materials Project in space group C2/c, lies 49 meV per atom below the crystal."]}, "run_times": {"this_property": ["HSE06 single point (16 atoms, 16 k-points): 11 s on 16 vCPUs (AMD EPYC).", "HSE06 DFPT permittivity and Born charges with their ground state (16 atoms, 16 k-points): 1.9 min on 16 vCPUs (AMD EPYC).", "Together these used 34 vCPU-minutes."]}}